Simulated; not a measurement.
{"formula": "VPd5Pt6", "space_group": "Immm", "property": "magnetic ordering temperature, exchange couplings and magnons", "method": {"name": "r²SCAN linear response, with a classical Monte Carlo", "program": "The DFT code and UppASD 6.0.2"}, "notes": ["The spins are turned slightly, with all the electrons free to relax, and the energy is mapped on E = −Σ J e·e over pairs of unit vectors, so a positive J favours parallel spins.", "The Curie–Weiss temperature is much rougher than an ordering temperature, and can have the wrong sign where couplings compete.", "A coupling's neighbours are the number of such pairs that an atom of its first site has, on average.", "The values leave out spin–orbit coupling."], "caution": "Some of these results are doubtful; see the notes after them.", "structure": {"cell": {"a": 3.874, "b": 7.855, "c": 11.719}, "sites": [["V", "2a", 0, 0, 0], ["Pd", "2d", 0.5, 0, 0.5], ["Pd", "4i", 0, 0, 0.3357], ["Pd", "4j", 0.5, 0, 0.1651], ["Pt", "4h", 0, 0.2623, 0.5], ["Pt", "8l", 0, 0.2446, 0.1641]], "relaxed_in": "r²SCAN", "starting_structure": "a calculated one from the Alexandria database"}, "values": {"curie_temperature_K": 37, "mean_field_temperature_K": 41, "curie_weiss_temperature_K": 41, "model_keeps_the_order": true, "magnon_bandwidth_meV": 48, "mean_spins_by_hirshfeld_partitioning_μB": {"V": 0.65}, "chief_couplings": [{"pair": "V–V", "distance_Å": 3.87, "neighbours": 2, "J_meV": -0.08}, {"pair": "V–V", "distance_Å": 7.31, "neighbours": 8, "J_meV": 0.37}, {"pair": "V–V", "distance_Å": 7.85, "neighbours": 2, "J_meV": 0.48}, {"pair": "V–V", "distance_Å": 8.76, "neighbours": 4, "J_meV": 0.21}, {"pair": "V–V", "distance_Å": 9.14, "neighbours": 8, "J_meV": 0.53}, {"pair": "V–V", "distance_Å": 11.72, "neighbours": 2, "J_meV": 0.11}, {"pair": "V–V", "distance_Å": 11.98, "neighbours": 8, "J_meV": 0.07}]}, "ground_state": {"method": "r²SCAN", "program": "dft", "energy_above_hull_meV_per_atom": 7, "magnetic_order": "ferromagnetic"}, "notes_on_the_results": {"notes": ["In this calculation it is a metal. The spins of V are given the atoms' own moments, by Hirshfeld's partitioning, since the DFT code's figure for the moment that turns with each is much smaller, or of the other sign. The magnons depend on that choice, and are rough.", "All of one atom's couplings add up to: V +10.5 meV. The model fades them out between 12 and 24 Å, and each sum is of the faded ones, though the chief couplings are given whole.", "In the model this order is stable against every small turn, so no spiral, canting or other order lies lower.", "Moments this small change their size as they turn, which the model leaves out, so the temperatures may be wrong by a factor of two or more.", "The magnons are from linear spin-wave theory without anisotropy, and the stiffness D of ħω = Dq² is 2900 meV Å², the geometric mean of three principal values that run from 2600 to 3300. That is an exchange stiffness A of 0.67 pJ/m. The stiffness is for the crystal's own net moment, which is 0.16 times the sum of the model's spins. With the two so far apart, neither stiffness is given as a value. The higher magnons would be broadened by the electrons' spin flips. The model holds these small moments at a fixed size, so its magnons may be far off.", "The response is on a k-mesh of 675 points, with a smearing of 0.1 eV.", "A metal's distant couplings converge slowly. In our test on 142 metals of up to 16 atoms, by the force theorem, a k-mesh 1.5 times as fine, with the couplings faded out by 36 Å, changed the mean-field temperature by a median 1%. It changed those stiffnesses and magnon speeds that we would give as values by a median 3%, and one in ten by over 14%, and it reversed the order's stability against small turns in 9 of the metals.", "The remaining notes are on the crystal's structure and ground state.", "The crystal lies 7 meV per atom above another structure of this formula, one built by analogy with a form of VNi₅Pt₆, in space group Cmmm.", "DFT often gives a metal weak moments that the real one lacks, so this one's may not be real."]}, "run_times": {"this_property": ["r²SCAN single point (12 atoms, 96 k-points, spin-polarised, light settings): 14 s on 4 vCPUs (AMD EPYC).", "r²SCAN single point with exchange couplings (12 atoms, 675 k-points, spin-polarised): 7.6 min on 16 vCPUs (Intel Xeon).", "UppASD, classical Heisenberg Monte Carlo temperature scan with the model's ground state and spin waves (1 spin and 163 couplings per cell, supercells of some thousands of spins): 3.4 min on 2 vCPUs (AMD EPYC).", "Together these used 2.1 vCPU-hours."]}}